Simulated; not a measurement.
{"formula": "BaCoF4", "space_group": "Cc", "property": "refractive index and optical absorption", "method": {"name": "r²SCAN+U by independent particles, moved to HSE06's gap, without excitons, local fields, phonons or spin–orbit coupling", "program": "dft", "known_error": "We have no test on magnets, and in our tests on 54 other crystals with direct gaps over 1.2 eV, it missed the refractive index measured below the gap by 3% on average."}, "notes": ["In a magnet one shift for all transitions is crude, and those within an ion's own shell, which colour many such crystals, are missing.", "The onsets share the error of HSE06's gap. In our tests on 44 magnetic insulators of 3d metals, HSE06 missed the measured gap, mostly an edge of absorption, by 0.7 eV on average, and was usually too wide.", "The remaining notes are on the crystal's structure and ground state.", "In our tests on five chlorides and bromides, the gap in r²SCAN with a U was up to 1.5 eV too narrow. We have tested no fluoride, whose gap may be several eV too narrow.", "r²SCAN+U can choose the wrong magnetic order, or give one to a crystal that really has none.", "With a U, an order of the d orbitals can distort a crystal far more than it really does."], "values": {"refractive_index_at_long_wavelengths": 1.55, "electronic_permittivity": 2.39, "refractive_index_at_589_nm": 1.56, "refractive_index_at_589_nm_by_polarisation": {"along b": 1.54, "along c": 1.56, "along a": 1.57}, "birefringence_at_long_wavelengths": 0.023, "birefringence_at_589_nm": 0.024, "abbe_number": 77, "onset_of_direct_absorption_at_1_per_μm_eV": 6.05, "onset_above_band_gap_eV": 0.92, "onset_of_direct_absorption_at_10_per_μm_eV": 7.32, "direct_absorption_at_589_nm_per_μm": 0, "efficiency_of_an_ideal_solar_cell_0.5_μm_thick_by_direct_absorption_percent": 0.0}, "structure": {"cell": {"a": 4.199, "b": 14.545, "c": 5.872, "beta": 90.09}, "sites": [["Ba", "4a", 0, 0.1463, 0], ["Co", "4a", 0.0032, 0.412, 0.9576], ["F", "4a", 0, 0.3335, 0.2348], ["F", "4a", 0.0028, 0.0781, 0.4491], ["F", "4a", 0.0071, 0.4714, 0.6395], ["F", "4a", 0.4976, 0.2004, 0.2587]], "relaxed_in": "r²SCAN+U (U = 2.3 eV on Co)", "starting_structure": "a measured one from the Crystallography Open Database"}, "ground_state": {"method": "r²SCAN+U", "program": "dft", "energy_above_hull_meV_per_atom": 1, "magnetic_order": "antiferromagnetic"}, "notes_on_the_results": {"notes": ["Every transition is moved up by 1.18 eV, which makes the least direct gap 5.14 eV, as in HSE06. That is also its band gap, to within 0.02 eV.", "The transition across r²SCAN+U's least direct gap is forbidden or nearly so: its Kane energy 2|p|²/m is under 0.01 eV. No transition at that point up to 3.0 eV higher has a mean Kane energy of 1 eV.", "Direct absorption that is under 1 per μm, but can still matter in a thick piece, begins at the least direct gap of 5.14 eV.", "Some polarisation reaches 1 per μm at 6.04 eV, and each has done so by 6.18 eV. But they don't all reach it at once until 6.38 eV.", "Up to 12 eV, the mean ε₂, smoothed, has peaks of 0.95 at 7.4 eV and 0.45 at 7.9 eV.", "The remaining notes are on the crystal's structure and ground state.", "The crystal's structure is within 0.1 Å of space group Cmc2_1.", "The crystal's relaxation began in space group Cmc2_1 with 12 atoms in the primitive cell, and didn't keep that symmetry."]}, "run_times": {"this_property": ["HSE06 single point with band energies (24 atoms, 18 k-points, bands at 3 k-points, spin-polarised): 8.0 min on 16 vCPUs (AMD EPYC).", "r²SCAN+U single point with independent-particle optics, 2 runs (24 atoms, 120 k-points, spin-polarised): 3.2 min (1 k-point for the optics, 83 empty bands) and 46 min (116 empty bands) on 16 vCPUs (AMD EPYC).", "Together these used 15 vCPU-hours."]}}